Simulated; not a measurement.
{"formula": "CuVO3F", "space_group": "P-1", "property": "magnetic ordering temperature, exchange couplings and magnons", "method": {"name": "r²SCAN+U (U = 3 eV on Cu and 1 eV on V) fit to collinear orders' energies, with a classical Monte Carlo", "program": "The DFT code and UppASD 6.0.2", "known_error": "Our tests had too few crystals with such spins to give its error."}, "notes": ["These values belong to the calculated collinear order, which may well not be the real one, and another order would have others.", "The couplings are from the energies of collinear orders, with the relaxed crystal held. 25 runs were made, in cells of up to 24 atoms. The k-meshes have 36 to 84 points.", "Without a U, this fit gave KCuF₃ five times its measured temperature, so with spins on Cu its temperatures may be far too high.", "The model leaves out anisotropy, which can hold a collinear order against a small gain.", "The Curie–Weiss temperature is much rougher than an ordering temperature, and can have the wrong sign where couplings compete.", "A coupling's neighbours are the number of such pairs that an atom of its first site has, on average.", "With the same couplings, quantum spins S would have mean-field and Curie–Weiss temperatures (S + 1)/S times as large as these classical ones.", "With a U the couplings and magnons may still be too strong. Classical spins order too low, which can hide that in the temperature.", "The remaining notes are on the crystal's structure and ground state.", "In our tests on ten oxides and oxychlorides of divalent Cu, the gap in r²SCAN with a U missed measured ones by 0.4 eV on average, and was from 1.0 too narrow to 0.4 too wide.", "r²SCAN+U can choose the wrong magnetic order, or give one to a crystal that really has none."], "caution": "Some of these results are doubtful; see the notes after them.", "values": {"neel_temperature_K": null, "mean_field_temperature_K": null, "curie_weiss_temperature_K": -6.1, "model_keeps_the_order": false, "magnon_bandwidth_meV": null, "mean_spins_with_what_they_induce_μB": {"Cu": 1.0}, "chief_couplings": [{"pair": "Cu–Cu", "distance_Å": 2.96, "neighbours": 1, "spins": "opposed", "J_meV": 0.45}, {"pair": "Cu–Cu", "distance_Å": 3.51, "neighbours": 2, "spins": "parallel", "J_meV": 0.15}, {"pair": "Cu–Cu", "distance_Å": 4.83, "neighbours": 1, "spins": "opposed", "J_meV": -0.29}, {"pair": "Cu–Cu", "distance_Å": 4.92, "neighbours": 1, "spins": "opposed", "J_meV": 0.01}, {"pair": "Cu–Cu", "distance_Å": 5.02, "neighbours": 1, "spins": "opposed", "J_meV": -1.76}, {"pair": "Cu–Cu", "distance_Å": 6.03, "neighbours": 1, "spins": "opposed", "J_meV": -0.82}, {"pair": "Cu–Cu", "distance_Å": 6.23, "neighbours": 1, "spins": "opposed", "J_meV": -0.07}, {"pair": "Cu–Cu", "distance_Å": 6.38, "neighbours": 2, "spins": "parallel", "J_meV": -0.05}, {"pair": "Cu–Cu", "distance_Å": 6.4, "neighbours": 2, "spins": "parallel", "J_meV": 0.49}, {"pair": "Cu–Cu", "distance_Å": 6.92, "neighbours": 2, "spins": "parallel", "J_meV": -0.15}, {"pair": "Cu–Cu", "distance_Å": 7.18, "neighbours": 2, "spins": "parallel", "J_meV": 0.01}]}, "structure": {"cell": {"a": 3.505, "b": 6.375, "c": 6.399, "alpha": 67.59, "beta": 87.94, "gamma": 83.44}, "sites": [["Cu", "2i", 0.2155, 0.3432, 0.205], ["V", "2i", 0.2416, 0.1683, 0.7869], ["O", "2i", 0.1898, 0.3939, 0.8859], ["O", "2i", 0.2234, 0.3062, 0.5146], ["O", "2i", 0.2526, 0.9166, 0.1445], ["F", "2i", 0.3083, 0.8571, 0.742]], "relaxed_in": "r²SCAN+U (U = 3 eV on Cu and 1 eV on V)", "starting_structure": "a calculated one from the Open Quantum Materials Database"}, "ground_state": {"method": "r²SCAN+U", "program": "dft", "energy_above_hull_meV_per_atom": 0, "magnetic_order": "antiferromagnetic"}, "notes_on_the_results": {"notes": ["They are fitted to E = −Σ J e·e over pairs of unit vectors, so a positive J favours parallel spins. There are 14 couplings, out to 7.2 Å, which take in those of longer bonds. Of the couplings, 3 are too small to tell from none, and taken as none. The fit has no separate term for 6 bonds within that reach. The fit misses the energies by 0.00 meV per spin, where those energies span 3.6 meV per spin.", "All of one atom's couplings add up to: Cu +3.38 meV. In such a sum each counts as positive where it favours this order. In the model, parallel spins lie 2.5 meV per spin above this order, with the structure held.", "Cooled in UppASD, the model ends in a spiral or canted state, 0.03 meV per spin below this order. That gain is 1.5% of the cooled state's energy. In that state the Cu–Cu pairs at 2.96 Å that are opposed in this order have a mean cosine of −0.43, and the Cu–Cu pairs at 6.92 Å that are parallel in this order have a mean cosine of +0.20.", "In a classical Monte Carlo (UppASD) the cooled state orders at 5.8 K, against 13 K in mean field. Since that state isn't the collinear order that was calculated, neither of its temperatures is given as a value."]}, "run_times": {"this_property": ["r²SCAN+U single point, 2 runs (12 atoms, 84 k-points, spin-polarised): 46 to 67 s each on 4 vCPUs (AMD EPYC).", "r²SCAN+U single point, 23 runs (24 atoms, spin-polarised): from 12 s (36 k-points) to 29 s (48 k-points) on 16 vCPUs (AMD EPYC), summing to 6.4 min.", "UppASD, classical Heisenberg Monte Carlo temperature scan with the model's ground state (2 spins and 16 couplings per cell, supercells of some thousands of spins): 2.7 min on 16 vCPUs (AMD EPYC).", "Together these used 2.6 vCPU-hours."]}}